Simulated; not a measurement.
{"formula": "CsC3ON3", "space_group": "P2_1/c", "property": "effective masses", "method": {"name": "r²SCAN without spin–orbit coupling or phonons, as the bare bands' conductivity masses, averaged over each edge's carriers at 300 K", "program": "The DFT code and BoltzTraP2 26.3.1"}, "notes": ["A carrier's mass is the harmonic mean over directions.", "The distance to the next band is the least at one k-point, among the states within 0.1 eV of the edge.", "Values are capped at 50 mₑ. A heavier mass is only rough, and the interpolation's noise can make it far too light.", "Coordinates of k are in the reciprocal axes of the conventional cell.", "The remaining notes are on the crystal's structure and ground state.", "The gap in r²SCAN is typically 20 to 30% too narrow, by our tests."], "caution": "Some of these results are doubtful; see the notes after them.", "values": {"electron_mass_mₑ": 14, "electron_masses_by_direction_mₑ": {"along a": 4.8, "normal to the ab plane": "over 50", "along b": "over 50"}, "electron_density_of_states_mass_mₑ": 16, "effective_density_of_conduction_states_at_300_K_per_cm3": 1.6e+21, "conduction_bottom_at": "Γ", "distance_to_the_next_conduction_band_eV": 0.0, "hole_mass_mₑ": 9.5, "hole_masses_by_direction_mₑ": {"along a": 4.5, "normal to the ab plane": 12, "along b": "over 50"}, "hole_density_of_states_mass_mₑ": 12, "effective_density_of_valence_states_at_300_K_per_cm3": 1.1e+21, "valence_top_at": "zone-boundary point k = (0.5, 0, 0)", "distance_to_the_next_valence_band_eV": 0.0}, "structure": {"cell": {"a": 7.933, "b": 12.734, "c": 5.672, "beta": 94.73}, "sites": [["Cs", "4e", 0.21, 0.1092, 0.3691], ["C", "4e", 0.1449, 0.6457, 0.5937], ["C", "4e", 0.285, 0.6312, 0.461], ["C", "4e", 0.4505, 0.6527, 0.5579], ["O", "4e", 0.3777, 0.5845, 0.1157], ["N", "4e", 0.0259, 0.6557, 0.6978], ["N", "4e", 0.2531, 0.5952, 0.236], ["N", "4e", 0.4087, 0.1668, 0.8781]], "relaxed_in": "r²SCAN", "starting_structure": "a measured one from the Crystallography Open Database"}, "ground_state": {"method": "r²SCAN", "program": "dft", "energy_above_hull_meV_per_atom": 528, "magnetic_order": "none"}, "notes_on_the_results": {"notes": ["Electrons, whose edge lies at Γ: 4.85 mₑ along a, 130 normal to the ab plane and 130 along b, with a harmonic mean of 13.5. Their density-of-states mass, with all bands and valleys, is 16.1 mₑ. At the edge's own wavevector, the next band lies 0.02 eV higher. Among the states within 0.1 eV of the edge, that vertical distance falls to zero.", "Holes, whose edge lies at the zone-boundary point k = (0.5, 0, 0): 4.45 mₑ along a, 11.6 normal to the ab plane and 180 along b, with a harmonic mean of 9.47. Their density-of-states mass, with all bands and valleys, is 12.1 mₑ. At the edge's own wavevector, the next band lies 0.02 eV lower. Among the states within 0.1 eV of the edge, that vertical distance falls to zero."], "on_the_method": {"known_error": "We have no test on bands as narrow as its electrons' and holes', whose masses depend strongly on the functional, and whose real carriers often hop as small polarons."}}, "run_times": {"this_property": ["r²SCAN single point with band energies, 4 runs (32 atoms, 16 k-points): from 13 s (bands at 38 k-points) to 72 s (bands at 320 k-points) on 16 vCPUs (AMD EPYC), summing to 2.9 min.", "BoltzTraP2, band interpolation and Boltzmann transport (32 atoms, 8 bands, 201 irreducible k-points): 2 s on 4 vCPUs (AMD EPYC).", "Together these used 46 vCPU-minutes."]}}